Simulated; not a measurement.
{"formula": "La2MgTiO6", "space_group": "C2/m", "property": "band gap under pressure", "method": {"name": "r²SCAN, from cells of slightly less and more volume with the shape and atoms relaxed, at 0 K", "program": "dft", "known_error": "In our tests of r²SCAN on nine mostly stiff crystals without moments, the gap's dE/d ln V was on average 1.0 eV from the measured one and its dE/dP 7 meV per GPa, though a soft crystal's error per GPa can be many times that."}, "notes": ["The remaining notes are on the crystal's structure and ground state.", "In a wide-gap oxide of Ti, V, Nb, Ta, Mo or W, the gap in r²SCAN is typically 0 to 15% below the measured edge of absorption, by our tests."], "values": {"gap_slope_with_pressure_meV_per_GPa": 8.0, "gap_slope_with_log_volume_eV": -1.29, "least_direct_gap_slope_with_log_volume_eV": -1.57, "hydrostatic_bulk_modulus_GPa": 161}, "structure": {"cell": {"a": 9.626, "b": 5.537, "c": 5.593, "beta": 125.38}, "sites": [["La", "4i", 0.2505, 0, 0.7419], ["Mg", "2a", 0, 0, 0], ["Ti", "2d", 0, 0.5, 0.5], ["O", "4i", 0.2575, 0, 0.1733], ["O", "8j", 0.0459, 0.2548, 0.303]], "relaxed_in": "r²SCAN", "starting_structure": "a calculated one from the Alexandria database"}, "ground_state": {"method": "r²SCAN", "program": "dft", "energy_above_hull_meV_per_atom": 5, "band_gap_eV": 3.7, "magnetic_order": "none"}, "notes_on_the_results": {"notes": ["With 2% less and more volume (steps of 0.02 in ln V), and the shape and atoms relaxed, the pressure changes by +3.37 and −3.07 GPa, which is a bulk modulus of 161 GPa. Each 1% of volume changes a by 0.34%, b by 0.34% and c by 0.25%, and the angles too.", "The r²SCAN gap changes by +25 meV when squeezed and by −27 meV when stretched, so dE/d ln V is −1.29 eV and dE/dP is 8.0 meV per GPa.", "The least direct gap changes by +30 meV when squeezed and by −33 meV when stretched, so its dE/d ln V is −1.57 eV and its dE/dP is 9.8 meV per GPa.", "The remaining notes are on the crystal's structure and ground state.", "The crystal lies 5 meV per atom above another structure of this formula, a measured one (COD 1521493) in space group P2_1/c."]}, "run_times": {"this_property": ["r²SCAN relaxation in a fixed cell, 7 runs (10 atoms, 300 k-points): from 7 s (2 steps) to 16 s (4 steps) on 16 vCPUs (AMD EPYC), summing to 78 s.", "r²SCAN single point with band energies, 3 runs (10 atoms): from 9 s (72 k-points, bands at 66 k-points) to 9 s (4×4×4 k-mesh, bands at 72 k-points) on 4 vCPUs (AMD EPYC), summing to 27 s.", "Together these used 23 vCPU-minutes."]}}